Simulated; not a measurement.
{"formula": "Ba2Sr3CaMg2Si4O16", "space_group": "P3m1", "property": "infrared spectrum", "method": {"name": "r²SCAN, from the harmonic vibrations at Γ and the Born charges", "program": "dft", "known_error": "In our tests of r²SCAN on 200 measured infrared and Raman lines of 41 crystals, half of the frequencies were within 1.6% and nine in ten within 7%, soft ones worst, but no intensity was compared with a measurement."}, "notes": ["By symmetry, the optical modes are 23A1 + 27E, seen in both Raman and infrared spectra; and 4A2, seen in neither.", "Only a few kinds of bond are examined in naming a mode's motion, so it may also stretch others.", "The lines are at their harmonic, transverse frequencies, and a negative one is imaginary. Stability away from Γ wasn't calculated. Intensities are areas, averaged over directions and for a mole of the formula as it's written. A relative one has the largest as 100, and is null where symmetry forbids the line. Brackets give the direction of the field that is absorbed. Only the main shares of the kinetic energy are given.", "The remaining notes are on the crystal's structure and ground state.", "The gap in r²SCAN is typically 20 to 30% too narrow, by our tests."], "caution": "Some of these results are doubtful; see the notes after them.", "structure": {"cell": {"a": 5.48, "c": 13.924}, "sites": [["Ba", "1a", 0, 0, 0], ["Ba", "1a", 0, 0, 0.4973], ["Sr", "1b", "1/3", "2/3", 0.1703], ["Sr", "1b", "1/3", "2/3", 0.6682], ["Sr", "1c", "2/3", "1/3", 0.8289], ["Ca", "1c", "2/3", "1/3", 0.3314], ["Mg", "1a", 0, 0, 0.2506], ["Mg", "1a", 0, 0, 0.7471], ["Si", "1b", "1/3", "2/3", 0.3853], ["Si", "1b", "1/3", "2/3", 0.8843], ["Si", "1c", "2/3", "1/3", 0.1157], ["Si", "1c", "2/3", "1/3", 0.6093], ["O", "1b", "1/3", "2/3", 0.5], ["O", "1b", "1/3", "2/3", 0.9991], ["O", "1c", "2/3", "1/3", 0.0006], ["O", "1c", "2/3", "1/3", 0.4935], ["O", "3d", 0.175, 0.825, 0.3382], ["O", "3d", 0.1748, 0.8252, 0.8369], ["O", "3d", 0.8248, 0.1752, 0.163], ["O", "3d", 0.8248, 0.1752, 0.6573]], "relaxed_in": "r²SCAN", "starting_structure": "a calculated one from the Materials Project"}, "values": {"infrared_active_lines": 50, "strongest_line_cm-1": null, "as_calculated_for_the_unstable_structure": {"strongest_line_cm-1": 887, "its_intensity_km_per_mol": 2916, "total_intensity_km_per_mol": 17966, "highest_polar_longitudinal_frequency_cm-1": 1083, "lines": [{"frequency_cm-1": -136, "symmetry": "A2", "relative_intensity": null, "raman_active": false, "kinetic_energy": "O 100%", "motion": "turns SiO₄ groups"}, {"frequency_cm-1": 32, "symmetry": "E (⊥ c)", "relative_intensity": 5, "raman_active": true, "kinetic_energy": "Ba 52%, O 37%"}, {"frequency_cm-1": 59, "symmetry": "E (⊥ c)", "relative_intensity": 12, "raman_active": true, "kinetic_energy": "Ca 69%, Ba 16%"}, {"frequency_cm-1": 79, "symmetry": "E (⊥ c)", "relative_intensity": 20, "raman_active": true, "kinetic_energy": "Ba 60%, O 25%"}, {"frequency_cm-1": 83, "symmetry": "E (⊥ c)", "relative_intensity": 4, "raman_active": true, "kinetic_energy": "Sr 57%, O 25%"}, {"frequency_cm-1": 95, "symmetry": "A2", "relative_intensity": null, "raman_active": false, "kinetic_energy": "O 100%", "motion": "turns SiO₄ groups"}, {"frequency_cm-1": 113, "symmetry": "E (⊥ c)", "relative_intensity": 2, "raman_active": true, "kinetic_energy": "Sr 46%, O 43%"}, {"frequency_cm-1": 121, "symmetry": "E (⊥ c)", "relative_intensity": 4, "raman_active": true, "kinetic_energy": "O 52%, Sr 18%"}, {"frequency_cm-1": 133, "symmetry": "A1 (∥ c)", "relative_intensity": 0, "raman_active": true, "kinetic_energy": "Ba 86%"}, {"frequency_cm-1": 134, "symmetry": "E (⊥ c)", "relative_intensity": 6, "raman_active": true, "kinetic_energy": "Sr 43%, O 40%, Ba 15%"}, {"frequency_cm-1": 145, "symmetry": "E (⊥ c)", "relative_intensity": 36, "raman_active": true, "kinetic_energy": "O 49%, Sr 42%"}, {"frequency_cm-1": 147, "symmetry": "A1 (∥ c)", "relative_intensity": 2, "raman_active": true, "kinetic_energy": "Ba 54%, Sr 38%"}, {"frequency_cm-1": 149, "symmetry": "A1 (∥ c)", "relative_intensity": 0, "raman_active": true, "kinetic_energy": "Sr 79%"}, {"frequency_cm-1": 153, "symmetry": "A2", "relative_intensity": null, "raman_active": false, "kinetic_energy": "O 100%", "motion": "turns SiO₄ groups"}, {"frequency_cm-1": 159, "symmetry": "E (⊥ c)", "relative_intensity": 4, "raman_active": true, "kinetic_energy": "O 67%, Sr 18%"}, {"frequency_cm-1": 161, "symmetry": "E (⊥ c)", "relative_intensity": 4, "raman_active": true, "kinetic_energy": "O 49%, Sr 31%", "motion": "shifts SiO₄ groups"}, {"frequency_cm-1": 171, "symmetry": "A2", "relative_intensity": null, "raman_active": false, "kinetic_energy": "O 100%", "motion": "turns SiO₄ groups"}, {"frequency_cm-1": 174, "symmetry": "A1 (∥ c)", "relative_intensity": 0, "raman_active": true, "kinetic_energy": "Sr 76%"}, {"frequency_cm-1": 185, "symmetry": "E (⊥ c)", "relative_intensity": 3, "raman_active": true, "kinetic_energy": "O 78%", "motion": "turns SiO₄ groups"}, {"frequency_cm-1": 199, "symmetry": "A1 (∥ c)", "relative_intensity": 6, "raman_active": true, "kinetic_energy": "Sr 28%, O 27%, Ca 27%"}, {"frequency_cm-1": 208, "symmetry": "A1 (∥ c)", "relative_intensity": 3, "raman_active": true, "kinetic_energy": "O 35%, Mg 26%, Si 18%"}, {"frequency_cm-1": 218, "symmetry": "E (⊥ c)", "relative_intensity": 0, "raman_active": true, "kinetic_energy": "O 83%, Si 16%"}, {"frequency_cm-1": 221, "symmetry": "A1 (∥ c)", "relative_intensity": 38, "raman_active": true, "kinetic_energy": "Ca 41%, O 28%"}, {"frequency_cm-1": 236, "symmetry": "E (⊥ c)", "relative_intensity": 0, "raman_active": true, "kinetic_energy": "O 97%", "motion": "turns SiO₄ groups"}, {"frequency_cm-1": 296, "symmetry": "A1 (∥ c)", "relative_intensity": 0, "raman_active": true, "kinetic_energy": "O 64%, Si 29%", "motion": "shifts SiO₄ groups"}, {"frequency_cm-1": 321, "symmetry": "A1 (∥ c)", "relative_intensity": 0, "raman_active": true, "kinetic_energy": "O 46%, Si 39%", "motion": "shifts SiO₄ groups"}, {"frequency_cm-1": 335, "symmetry": "E (⊥ c)", "relative_intensity": 47, "raman_active": true, "kinetic_energy": "O 50%, Mg 48%"}, {"frequency_cm-1": 343, "symmetry": "E (⊥ c)", "relative_intensity": 0, "raman_active": true, "kinetic_energy": "Mg 52%, O 47%"}, {"frequency_cm-1": 367, "symmetry": "A1 (∥ c)", "relative_intensity": 43, "raman_active": true, "kinetic_energy": "Mg 82%", "motion": "stretches Mg–O"}, {"frequency_cm-1": 369, "symmetry": "E (⊥ c)", "relative_intensity": 0, "raman_active": true, "kinetic_energy": "O 70%, Mg 29%", "motion": "bends SiO₄ groups"}, {"frequency_cm-1": 370, "symmetry": "E (⊥ c)", "relative_intensity": 26, "raman_active": true, "kinetic_energy": "O 64%, Mg 34%", "motion": "bends SiO₄ groups"}, {"frequency_cm-1": 382, "symmetry": "E (⊥ c)", "relative_intensity": 0, "raman_active": true, "kinetic_energy": "O 94%", "motion": "bends SiO₄ groups"}, {"frequency_cm-1": 388, "symmetry": "E (⊥ c)", "relative_intensity": 0, "raman_active": true, "kinetic_energy": "O 98%", "motion": "bends SiO₄ groups"}, {"frequency_cm-1": 408, "symmetry": "A1 (∥ c)", "relative_intensity": 2, "raman_active": true, "kinetic_energy": "Mg 65%, Si 17%, O 15%", "motion": "stretches Mg–O"}, {"frequency_cm-1": 498, "symmetry": "E (⊥ c)", "relative_intensity": 0, "raman_active": true, "kinetic_energy": "O 66%, Si 32%", "motion": "bends SiO₄ groups"}, {"frequency_cm-1": 505, "symmetry": "E (⊥ c)", "relative_intensity": 21, "raman_active": true, "kinetic_energy": "O 58%, Si 36%", "motion": "bends SiO₄ groups"}, {"frequency_cm-1": 508, "symmetry": "E (⊥ c)", "relative_intensity": 3, "raman_active": true, "kinetic_energy": "O 69%, Si 30%", "motion": "bends SiO₄ groups"}, {"frequency_cm-1": 511, "symmetry": "A1 (∥ c)", "relative_intensity": 18, "raman_active": true, "kinetic_energy": "O 65%, Si 33%", "motion": "bends SiO₄ groups"}, {"frequency_cm-1": 515, "symmetry": "E (⊥ c)", "relative_intensity": 0, "raman_active": true, "kinetic_energy": "O 60%, Si 34%", "motion": "bends SiO₄ groups"}, {"frequency_cm-1": 528, "symmetry": "A1 (∥ c)", "relative_intensity": 0, "raman_active": true, "kinetic_energy": "O 83%, Si 16%", "motion": "bends SiO₄ groups"}, {"frequency_cm-1": 556, "symmetry": "A1 (∥ c)", "relative_intensity": 0, "raman_active": true, "kinetic_energy": "O 79%, Si 17%", "motion": "bends SiO₄ groups"}, {"frequency_cm-1": 571, "symmetry": "A1 (∥ c)", "relative_intensity": 0, "raman_active": true, "kinetic_energy": "O 80%", "motion": "bends SiO₄ groups"}, {"frequency_cm-1": 865, "symmetry": "E (⊥ c)", "relative_intensity": 0, "raman_active": true, "kinetic_energy": "O 58%, Si 42%", "motion": "stretches Si–O antisymmetrically"}, {"frequency_cm-1": 875, "symmetry": "A1 (∥ c)", "relative_intensity": 1, "raman_active": true, "kinetic_energy": "O 99%", "motion": "stretches Si–O symmetrically"}, {"frequency_cm-1": 879, "symmetry": "E (⊥ c)", "relative_intensity": 0, "raman_active": true, "kinetic_energy": "O 59%, Si 40%", "motion": "stretches Si–O antisymmetrically"}, {"frequency_cm-1": 884, "symmetry": "A1 (∥ c)", "relative_intensity": 2, "raman_active": true, "kinetic_energy": "O 99%", "motion": "stretches Si–O symmetrically"}, {"frequency_cm-1": 887, "symmetry": "E (⊥ c)", "relative_intensity": 100, "raman_active": true, "kinetic_energy": "O 60%, Si 40%", "motion": "stretches Si–O antisymmetrically"}, {"frequency_cm-1": 890, "symmetry": "A1 (∥ c)", "relative_intensity": 1, "raman_active": true, "kinetic_energy": "O 98%", "motion": "stretches Si–O symmetrically"}, {"frequency_cm-1": 898, "symmetry": "A1 (∥ c)", "relative_intensity": 0, "raman_active": true, "kinetic_energy": "O 99%", "motion": "stretches Si–O symmetrically"}, {"frequency_cm-1": 903, "symmetry": "E (⊥ c)", "relative_intensity": 85, "raman_active": true, "kinetic_energy": "O 61%, Si 39%", "motion": "stretches Si–O antisymmetrically"}, {"frequency_cm-1": 985, "symmetry": "A1 (∥ c)", "relative_intensity": 67, "raman_active": true, "kinetic_energy": "O 56%, Si 43%", "motion": "stretches Si–O antisymmetrically"}, {"frequency_cm-1": 1013, "symmetry": "A1 (∥ c)", "relative_intensity": 19, "raman_active": true, "kinetic_energy": "O 54%, Si 46%", "motion": "stretches Si–O antisymmetrically"}, {"frequency_cm-1": 1019, "symmetry": "A1 (∥ c)", "relative_intensity": 26, "raman_active": true, "kinetic_energy": "O 55%, Si 45%", "motion": "stretches Si–O antisymmetrically"}, {"frequency_cm-1": 1082, "symmetry": "A1 (∥ c)", "relative_intensity": 0, "raman_active": true, "kinetic_energy": "O 58%, Si 42%", "motion": "stretches Si–O antisymmetrically"}]}}, "ground_state": {"method": "r²SCAN", "program": "dft", "energy_above_hull_meV_per_atom": 7, "magnetic_order": "none"}, "notes_on_the_results": {"notes": ["The second strongest line, at 903 cm⁻¹, is 85% as strong as the strongest, so a small error could make them change places. No line or strength counts as a value, since the structure is unstable.", "The Born charges, as means over directions and each element's atoms, are 2.70 for Ba, 2.55 for Sr, 2.55 for Ca, 2.24 for Mg, 2.89 for Si and −1.98 for O. A line's dipole needn't follow from the mean Born charges, since their principal values run from −2.71 to −1.56 for O.", "An imaginary frequency means that in r²SCAN the crystal would distort along that vibration. Moving the atoms along the vibration at 136i cm⁻¹ would lower the space group to P3."]}, "run_times": {"this_property": ["r²SCAN DFPT Γ-point phonons, permittivity and Born charges with their ground state (28 atoms, 36 k-points, further k-points of its own for the field's response): 1.8 min on 16 vCPUs (Intel Xeon)."]}}